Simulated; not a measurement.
{"formula": "Ta2Co21B6", "space_group": "Fm-3m", "property": "Bader charges", "method": {"name": "r²SCAN, with Bader's analysis of the density", "program": "our DFT code", "known_error": "In our tests on over 100 crystals, our DFT code's and VASP's mean charges of an element differed by 0.01 e in the median, and by about 0.3 e at most, in perchlorates, where our DFT code's match a calculation with all the electrons."}, "notes": ["Sites are numbered by element in the order of the structure's list, and are given only where an element's atoms differ by 0.05 e or more.", "A Bader charge is not an oxidation state: in a salt it's usually smaller, and in an alloy it also counts how the atoms share the space.", "Our own script averages the atoms' charges, and gives any maximum of the density on a bond between two like atoms of a non-metal or metalloid to those atoms.", "Electrons between the atoms, as in an electride, count as an atom's unless the density has a maximum there.", "The values leave out spin–orbit coupling.", "The remaining notes are on the crystal's structure and ground state.", "r²SCAN puts the magnetic metals Cr, Fe and Co too low in energy beside many of their compounds, so one that has been made can seem unstable, most of all where that element is among its competing phases.", "r²SCAN can give a metal moments that are too large, or that the real one lacks, and can choose the wrong order."], "structure": {"cell": {"a": 10.45}, "sites": [["Ta", "8c", 0.25, 0.25, 0.25], ["Co", "4a", 0, 0, 0], ["Co", "32f", 0.3836, 0.3836, 0.3836], ["Co", "48h", 0, 0.1714, 0.1714], ["B", "24e", 0.2745, 0, 0]], "relaxed_in": "r²SCAN", "starting_structure": "a calculated one from the Materials Project"}, "values": {"mean_charges_e": {"Ta": 1.39, "Co": 0.0, "B": -0.47}, "charges_of_unlike_sites_e": {"Co1": 0.29, "Co2": -0.08, "Co3": 0.03}, "mean_basin_volumes_Å3": {"Ta": 12.6, "Co": 10.3, "B": 7.4}}, "ground_state": {"method": "r²SCAN", "program": "our DFT code", "energy_above_hull_meV_per_atom": 10, "magnetic_order": "ferromagnetic"}, "run_times": {"this_property": ["Our DFT code, r²SCAN single point with Bader charges (29 atoms, 7×7×7 k-mesh, spin-polarised): 72 s on 16 vCPUs (AMD EPYC)."]}}